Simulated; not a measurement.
{"formula": "LaPtSn3", "space_group": "P2_1/m", "property": "electric field gradients and quadrupole couplings", "method": {"name": "r²SCAN", "program": "dft", "known_error": "These runs use's own PAW data, which differ from the ground state's."}, "notes": ["The gradients are for atoms at rest. Vzz is the tensor's principal value of largest size. A coupling is the size of eQVzz/h, for the isotope's tabulated quadrupole moment Q (Stone, IAEA, INDC(NDS)-0833, 2021). A site's number counts its element's sites in the structure's order.", "Spin–orbit coupling is left out, which can move the gradients at and beside Pt and Sn. In our tests it moved some heavy elements' by next to nothing, and Bi's in Bi₂Se₃ by over half.", "We haven't compared a gradient at Pt with measurement, so the known error doesn't cover it.", "The remaining notes are on the crystal's structure and ground state.", "r²SCAN puts grey tin, the reference for Sn, about 0.1 eV per atom too far below white tin, the metal (against the real difference in Mehl et al., arXiv:2010.07168). So a metal's formation energy can be about 0.1 eV too high for each Sn atom, as our fit to measured intermetallics also finds, with a wide scatter. That changes its energy above the hull only where elemental Sn is a competing phase."], "caution": "Some of these results are doubtful; see the notes after them.", "values": {"sites": {"La": {"Vzz_1e21_V_per_m2": -8.65, "asymmetry": 0.71, "isotope": "139La", "quadrupole_coupling_size_MHz": 43.1, "highest_NQR_line_MHz": 8.74}, "Pt": {"Vzz_1e21_V_per_m2": 12.6, "asymmetry": 0.88, "Vzz_axis": "along b"}, "Sn1": {"Vzz_1e21_V_per_m2": -31.8, "asymmetry": 0.07}, "Sn2": {"Vzz_1e21_V_per_m2": -5.68, "asymmetry": 0.86}}}, "structure": {"cell": {"a": 6.03, "b": 6.809, "c": 6.242, "beta": 92.42}, "sites": [["La", "2e", 0.1333, 0.25, 0.3311], ["Pt", "2e", 0.6519, 0.25, 0.5286], ["Sn", "2e", 0.9526, 0.25, 0.8446], ["Sn", "4f", 0.3811, 0.0204, 0.7834]], "relaxed_in": "r²SCAN", "starting_structure": "a calculated one from the Alexandria database"}, "ground_state": {"method": "r²SCAN", "program": "dft", "energy_above_hull_meV_per_atom": 63, "magnetic_order": "none"}, "notes_on_the_results": {"notes": ["By Löwdin's projections in the DFT code, Pt's d orbitals hold 9.05 electrons, and dxy + dx²−y² − (dxz + dyz)/2 − dz² is 0.00, with z along the axis of Vzz. These counts move charge from anions to cations, so they compare only between sites with like neighbours, and to about 0.03 electron. A positive imbalance makes Vzz more positive, but uneven p orbitals, which aren't counted, often outweigh it.", "The gradient at Pt is what is left of large parts that cancel.", "At La, Sn1 and Sn2, a coarser mesh of k-points may change the gradient by up to a quarter, or by 0.04 × 10²¹ V/m² where it is small.", "Where the asymmetry is near 1, Vzz's sign and axis say little.", "The remaining notes are on the crystal's structure and ground state.", "Another structure of this formula, one from Alexandria in space group Cmmm, lies 52 meV per atom below the crystal."]}, "run_times": {"this_property": ["r²SCAN single point with electric field gradients (10 atoms, 1,512 k-points): 90 s on 16 vCPUs (Intel Xeon).", "r²SCAN single point with electric field gradients on a coarser k-mesh as a check (10 atoms, 720 k-points): 2.1 min on 4 vCPUs (Intel Xeon).", "r²SCAN single point (10 atoms, 320 k-points): 20 s on 16 vCPUs (Intel Xeon).", "Together these used 38 vCPU-minutes."]}}